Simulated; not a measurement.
{"formula": "Ni2Pd4Zn", "space_group": "C2/m", "property": "relaxed structure and formation energy", "method": {"name": "r²SCAN", "program": "dft", "known_error": "On magnetic metals in our tests, it missed measured formation enthalpies by 0.08 eV per atom and volumes by 2% on average. Its competing phases and elements may have used any of our builds. Put on one zero, their energies agreed within 0.13 meV per atom in nine of ten, but about one magnetic run in fifty ended in another state."}, "notes": ["A learned potential took the relaxation's first steps, and DFT finished it. No distortion of lower symmetry was looked for, except any that an order of spins or orbitals brings, so the crystal may be unstable against one.", "The hull is built from a list of measured and predicted phases of these elements, in the same method. Most of those were relaxed by a learned potential and then loosely by DFT, which in a few left the potential's cell as it was.", "In our tests the cohesive energies of 22 transition metals missed by 0.4 eV per atom on average, and a compound carries its elements' errors in proportion.", "The states at the Fermi level are averaged over about 0.1 eV.", "A label such as Pd1 counts that element's sites, in the structure's order.", "The formation energy is relative to ferromagnetic fcc Ni, fcc Pd (ferromagnetic in r²SCAN, unlike the real metal; the moments lower that metal by about 10 meV per Pd atom) and hcp Zn.", "Our list of phases has no other structure of this formula, so none was compared.", "r²SCAN can give a metal moments that are too large, or that the real one lacks, and can choose the wrong order."], "structure": {"cell": {"a": 8.703, "b": 3.606, "c": 6.125, "beta": 98.36}, "sites": [["Ni", "4i", 0.1466, 0, 0.4354], ["Pd", "4i", 0.295, 0, 0.8495], ["Pd", "4i", 0.4273, 0, 0.2953], ["Zn", "2a", 0, 0, 0]], "relaxed_in": "r²SCAN", "before_relaxation": {"source": "a calculated one from the Alexandria database", "space_group": "C2/m", "cell": {"a": 8.696, "b": 3.727, "c": 6.118, "beta": 97.68}, "sites": [["Ni", "4i", 0.1457, 0, 0.4344], ["Pd", "4i", 0.2919, 0, 0.8482], ["Pd", "4i", 0.4268, 0, 0.2941], ["Zn", "2a", 0, 0, 0]]}}, "values": {"formation_energy_eV_per_atom": -0.139, "energy_above_hull_meV_per_atom": 75, "cohesive_energy_eV_per_atom": 4.02, "band_gap_eV": 0.0, "states_at_fermi_level_per_eV_per_atom": 0.83, "unenhanced_sommerfeld_coefficient_mJ_per_K2_per_mol_of_atoms": 1.95, "density_g_per_cm3": 10.63, "volume_Å3_per_atom": 13.58, "magnetic_order": "ferromagnetic", "kind_of_order_is_decided_in_this_method": true, "net_moment_μB_per_formula_unit": 2.29, "dimensions_of_bonding": 3, "is_polar": false, "nearest_neighbours_Å": {"Ni–Pd": 2.59, "Pd–Zn": 2.61}, "neighbours": {"Ni": "8 Pd at 2.59 to 2.70 Å, 3 Ni (2 at 2.59 and 1 at 2.78 Å) and 1 Zn at 2.78 Å [cuboctahedron]", "Pd1": "3 Zn (2 at 2.61 and 1 at 2.85 Å), 3 Ni (2 at 2.61 and 1 at 2.67 Å) and 6 Pd at 2.69 to 2.80 Å [cuboctahedron]", "Pd2": "5 Ni (2 at 2.59, 2 at 2.67 and 1 at 2.70 Å), 5 Pd at 2.64 to 2.80 Å and 2 Zn at 2.69 Å [cuboctahedron]", "Zn": "10 Pd (4 at 2.61, 4 at 2.69 and 2 at 2.85 Å) and 2 Ni at 2.78 Å [cuboctahedron]"}, "shortest_distances_of_other_pairs_Å": {"Zn–Zn": 3.61}, "lowest_mixture_of_other_formulas": [{"formula": "Pd2Zn", "space_group": "Pnma", "share_of_atoms": 0.429, "formation_energy_eV_per_atom": -0.48, "structure_is_from": "the Materials Project"}, {"formula": "NiPd3", "space_group": "P4/mmm", "share_of_atoms": 0.381, "formation_energy_eV_per_atom": -0.023, "structure_is_by_analogy": true}, {"formula": "Ni", "share_of_atoms": 0.191}], "energy_above_that_mixture_meV_per_atom": 75}, "run_times": {"relaxation_and_ground_state": ["The learned potential PET-OMat, first guess at the structure, which DFT may not use (7 atoms): 14 s on 4 vCPUs (AMD EPYC).", "r²SCAN single point, 6 runs (7 atoms): from 15 s (98 k-points, spin-polarised) to 56 s (360 k-points, spin-polarised, light settings) on 4 vCPUs (AMD EPYC), summing to 3.0 min.", "r²SCAN single point, 13 runs (spin-polarised): from 13 s (14 atoms, 180 k-points, light settings) to 2.0 min (28 atoms, 96 k-points, light settings) on 16 vCPUs (AMD EPYC), summing to 6.3 min.", "r²SCAN relaxation, 2 runs (spin-polarised): 23 s (7 atoms, 400 k-points, 7 steps) and 56 s (14 atoms, 480 k-points, 6 steps) on 16 vCPUs (AMD EPYC).", "r²SCAN single point with band energies (7 atoms, 960 k-points, bands at 642 k-points, spin-polarised): 38 s on 16 vCPUs (AMD EPYC).", "Together these used 2.4 vCPU-hours."]}}